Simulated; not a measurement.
{"material": "amorphous SiO₂/largely crystalline HfO₂ with an oxide layer of 50% Sr and 50% Zr, at 10.9×10¹⁴ cations/cm²", "family": "thinner and thicker dipole layers between amorphous silica and largely crystalline hafnia", "design": {"dopant": "Zr", "codopant": "Sr", "share": 50, "cations": 12}, "added_cations_1e14_per_cm2": {"Sr": 5.44, "Zr": 5.44}, "method": "Learned potentials made this structure. NEP89 quenched the two films, and PET-MAD relaxed them, and then, with every mass set to 25 u, melted the middle of the stack at 5000 K, held it at 3200 K for 4.5 ps, cooled it to 1400 K in 9 ps and then to 100 K, and relaxed it. r²SCAN at 500 eV (PAW, Γ point, dipole correction) then relaxed it for up to 12 steps, towards 0.12 eV/Å. Atoms tagged 0 stayed where the potentials put them, and those tagged 2 moved as one body. The undoped stacks' and crystalline oxides' values were calculated beforehand in the DFT code, with the same PAW files. A threshold shift is the vacuum step of a blank, which is the same stack with a layer of HfO₂, less this stack's. The blank's layer has as many cations as this one. What HSE06 adds to the blank is taken from a blank with eight. No cell was tested for whether bonds still join the silica to the hafnia.", "check_against_measurements": "At this dose the method failed its check. With La, Al and Y, mean shifts from the blank were 0.37 V off, where predicting no shift gives 0.29, though the three came out in the measured order. From the stack with no layer, which wasn't the check's zero, they were 0.20 V off. The measured values were interpolated or scaled from other doses, and the other elements and quantities are unchecked at this one. Measured with Sr alone, in other stacks: the most negative of five caps of unknown dose (Kirsch et al., Applied Physics Letters, 2008), whose shifts were 0.25 to 0.6 V in size (Sivasubramani et al., VLSI Symposium 2007). No measured shift was compared for Zr.", "limits": "There is no silicon channel, gate metal or fixed charge, and the layer was put at the interface by hand. The potentials have no explicit long-range electrostatics. PET-MAD's energies favour large dipoles more than r²SCAN's do, so it probably exaggerates differences between layers. The slab's free faces can set its gap. The melt's height is fixed by an assumed volume for each oxide, which the added thickness mostly repeats.", "note": "This is one small glass. Its step scatters from glass to glass by 0.6 to 1.2 V, depending on the layer, so only the mean of many is a prediction. A state's shares are as the DFT code divides it among the atoms, and another division would give other shares.", "zero_of_the_shifts": "The blank only adds HfO₂ to HfO₂, which should shift nothing, yet its vacuum step lies 0.41 ± 0.05 V from that of the stack with no layer, for an unknown cause. So the zero of these shifts is unsure by about that much, and those from the blank were mostly more negative than the measured ones.", "threshold_shift_of_all_cells_V": {"mean": -0.906, "standard_error": 0.074, "cells": 127, "mean_from_the_stack_with_no_layer": -0.501}, "r2SCAN": {"vacuum_step_hafnia_less_silica_eV": -0.203, "slab_gap_eV": 4.08, "highest_filled_state_shares": {"O": 0.94, "Si": 0.0, "Hf": 0.03, "Sr": 0.02, "Zr": 0.0}, "lowest_empty_state_shares": {"O": 0.43, "Si": 0.03, "Hf": 0.07, "Sr": 0.04, "Zr": 0.43}, "threshold_shift_V": 0.11, "largest_force_left_eV_per_angstrom": 0.4, "dopants": {"Sr": {"effective_coordination_number": 5.21, "oxygen_bond_angstrom": 2.543, "share_of_its_oxygens_on_Si": 0.59, "share_of_its_oxygens_on_Hf": 0.3}, "Zr": {"effective_coordination_number": 4.81, "oxygen_bond_angstrom": 2.05, "share_of_its_oxygens_on_Si": 0.28, "share_of_its_oxygens_on_Hf": 0.52}}, "Si_O_Si_bridges": 42, "oxygens_on_one_Si": 12, "O_O_bonds": 0}, "HSE06_on_that_structure": {"vacuum_step_hafnia_less_silica_eV": -0.284, "slab_gap_eV": 5.117}, "structure_from_the_learned_potentials": {"cell_angstrom": [10.5, 10.5, 30.0], "elements": "O O O O Si O O Si O O O Si O O Si O O Si O O O O O O O O O O Si O Si O Si O O Si O Si O O O O Si O Si O O Si O O Si Si Si O O Si O O O O O Si Si O Si Si O Si Si Si O O O O O O O O O O O Hf Hf O Hf Hf O O O O O O O O O O O O O Hf O Hf O Hf O O O Hf O O O O Hf O O O O O Hf O Hf O Hf Hf Hf Hf Hf Hf Hf Hf O O O Hf Hf O O Hf O O O Hf O Hf O O O Sr O O O Sr O O O Sr O Zr Zr O Zr Zr Sr O O Zr Sr O Sr O O O Zr O", "tags": "101111010100111100110011010010011000100010010101010101110000000101001001112111112221212111222121222222121211122211112212112111112122122222221112111111111111111111111111111111", "positions_angstrom": [[0.914, 2.024, 9.484], [8.316, 8.392, 5.215], [5.432, 2.534, 8.998], [1.126, 4.175, 10.806], [0.09, 3.066, 10.457], [3.984, 7.098, 17.531], [6.318, 6.711, 5.037], [3.776, 1.348, 11.806], [1.421, 1.264, 5.29], [6.658, 0.385, 9.959], [6.534, 1.057, 5.715], [5.37, 5.598, 5.728], [6.828, 5.567, 10.769], [4.407, 5.022, 9.245], [8.308, 5.885, 11.265], [8.27, 2.611, 13.729], [9.181, 1.003, 5.357], [1.27, 0.757, 8.587], [9.794, 2.22, 11.648], [8.829, 4.645, 12.228], [0.269, 9.429, 5.491], [5.67, 9.144, 5.523], [8.501, 7.14, 12.275], [3.46, 7.343, 9.15], [2.613, 5.385, 7.331], [5.735, 5.014, 13.403], [7.86, 4.992, 7.893], [8.038, 2.604, 7.073], [4.968, 6.492, 13.286], [3.978, 0.631, 5.491], [2.709, 4.539, 5.947], [9.243, 6.084, 9.935], [4.054, 7.829, 10.631], [3.137, 3.019, 6.244], [5.168, 0.045, 7.789], [8.206, 8.943, 8.115], [1.307, 10.027, 9.629], [0.126, 0.5, 5.874], [1.202, 4.577, 5.355], [2.591, 0.856, 7.66], [4.134, 0.695, 10.274], [9.595, 8.329, 7.537], [6.825, 8.054, 5.798], [2.928, 8.796, 11.273], [2.78, 1.459, 6.16], [5.478, 8.57, 10.378], [8.992, 4.563, 5.553], [7.62, 8.244, 13.154], [10.44, 6.802, 5.563], [4.295, 0.852, 13.211], [10.389, 5.257, 6.036], [1.697, 9.886, 11.247], [3.793, 6.082, 8.172], [0.586, 9.41, 12.292], [9.337, 3.539, 9.509], [6.841, 9.415, 10.578], [3.939, 5.173, 5.059], [8.042, 10.459, 7.55], [7.034, 8.044, 7.427], [0.086, 0.824, 7.486], [4.993, 6.322, 7.129], [9.786, 8.22, 5.921], [7.77, 4.099, 6.543], [8.074, 8.796, 9.701], [9.235, 4.966, 8.762], [5.342, 0.93, 9.195], [6.305, 4.276, 5.885], [5.329, 0.082, 6.166], [8.476, 3.037, 12.176], [7.97, 1.132, 6.438], [10.423, 5.112, 7.67], [2.167, 0.891, 11.765], [4.665, 5.272, 19.469], [1.936, 0.136, 20.593], [5.783, 7.093, 24.909], [9.92, 7.039, 21.267], [7.171, 3.552, 21.002], [9.935, 5.353, 19.257], [4.747, 0.069, 21.373], [1.799, 0.132, 17.531], [8.546, 1.841, 23.147], [1.826, 8.838, 24.536], [4.412, 0.09, 23.436], [4.636, 3.52, 21.278], [9.66, 3.592, 23.436], [6.095, 5.349, 20.836], [5.824, 5.336, 22.953], [6.155, 2.899, 15.842], [7.188, 7.13, 21.026], [4.69, 7.156, 21.228], [8.225, 7.088, 24.962], [2.973, 0.089, 24.96], [3.297, 5.34, 23.148], [3.815, 6.637, 14.36], [0.532, 7.091, 24.908], [9.888, 3.63, 21.211], [5.783, 3.589, 24.911], [0.576, 8.838, 22.951], [2.974, 3.589, 24.964], [1.825, 5.339, 24.535], [8.225, 0.089, 24.96], [7.078, 8.838, 24.537], [9.421, 7.338, 17.542], [1.826, 1.837, 24.536], [1.969, 7.082, 21.052], [0.574, 5.34, 22.949], [9.955, 0.065, 21.302], [0.922, 8.812, 20.877], [4.573, 8.954, 19.311], [3.296, 1.84, 23.147], [8.548, 8.838, 23.147], [8.545, 5.34, 23.146], [8.658, 7.085, 19.6], [4.566, 0.29, 17.137], [6.924, 2.126, 18.879], [9.602, 0.034, 17.543], [8.224, 3.591, 24.963], [5.824, 1.831, 22.954], [3.462, 7.008, 19.438], [0.573, 1.83, 22.952], [3.319, 3.658, 19.563], [7.203, 0.184, 20.865], [7.076, 1.837, 24.538], [5.969, 8.899, 20.828], [3.21, 10.459, 18.957], [0.827, 5.358, 20.801], [0.742, 1.907, 20.812], [8.592, 3.636, 19.525], [4.411, 3.59, 23.44], [5.883, 1.817, 20.839], [2.974, 7.089, 24.961], [5.824, 8.837, 22.953], [0.673, 5.713, 15.771], [9.662, 0.09, 23.434], [7.077, 5.339, 24.538], [3.296, 8.839, 23.146], [0.533, 3.591, 24.905], [4.412, 7.091, 23.437], [5.784, 0.09, 24.909], [0.533, 0.09, 24.908], [9.644, 1.782, 19.479], [8.724, 10.45, 19.583], [7.465, 5.385, 19.157], [9.662, 7.09, 23.434], [1.652, 2.349, 18.944], [4.326, 1.702, 19.43], [9.496, 3.441, 17.507], [0.346, 7.395, 13.744], [0.939, 8.95, 15.522], [6.186, 7.6, 13.598], [7.314, 9.481, 12.116], [2.828, 3.354, 9.345], [1.928, 3.601, 21.123], [7.378, 8.811, 19.099], [0.743, 1.678, 15.522], [3.053, 5.392, 16.234], [3.902, 3.425, 17.547], [0.309, 1.766, 17.387], [9.651, 5.418, 16.853], [7.105, 2.844, 11.387], [0.434, 8.936, 17.378], [5.372, 2.113, 17.484], [2.784, 0.258, 15.09], [2.156, 5.345, 19.152], [8.109, 5.31, 15.572], [5.653, 3.935, 10.555], [5.799, 8.461, 17.108], [4.369, 6.664, 11.741], [9.785, 0.403, 13.834], [8.594, 8.762, 14.295], [9.952, 8.833, 19.5], [1.958, 8.542, 18.944], [7.052, 4.033, 14.57], [4.091, 2.948, 11.468]]}, "structure_after_r2SCAN": {"cell_angstrom": [10.5, 10.5, 30.0], "elements": "O O O O Si O O Si O O O Si O O Si O O Si O O O O O O O O O O Si O Si O Si O O Si O Si O O O O Si O Si O O Si O O Si Si Si O O Si O O O O O Si Si O Si Si O Si Si Si O O O O O O O O O O O Hf Hf O Hf Hf O O O O O O O O O O O O O Hf O Hf O Hf O O O Hf O O O O Hf O O O O O Hf O Hf O Hf Hf Hf Hf Hf Hf Hf Hf O O O Hf Hf O O Hf O O O Hf O Hf O O O Sr O O O Sr O O O Sr O Zr Zr O Zr Zr Sr O O Zr Sr O Sr O O O Zr O", "tags": "101111010100111100110011010010011000100010010101010101110000000101001001112111112221212111222121222222121211122211112212112111112122122222221112111111111111111111111111111111", "positions_angstrom": [[0.979, 2.028, 9.476], [8.316, 8.392, 5.215], [5.441, 2.556, 9.069], [1.165, 4.216, 10.724], [0.137, 3.087, 10.402], [3.918, 6.769, 16.812], [6.318, 6.711, 5.037], [3.71, 1.254, 11.671], [1.421, 1.264, 5.29], [6.588, 0.397, 10.031], [6.534, 1.057, 5.715], [5.37, 5.598, 5.728], [6.846, 5.527, 10.688], [4.385, 5.037, 9.251], [8.292, 5.847, 11.268], [8.396, 2.473, 13.668], [9.181, 1.003, 5.357], [1.27, 0.757, 8.587], [9.84, 2.172, 11.515], [8.894, 4.585, 12.148], [0.269, 9.429, 5.491], [5.67, 9.144, 5.523], [8.315, 7.048, 12.361], [3.384, 7.415, 8.983], [2.613, 5.385, 7.331], [5.378, 4.786, 12.891], [7.86, 4.992, 7.893], [8.038, 2.604, 7.073], [4.641, 6.273, 12.937], [3.978, 0.631, 5.491], [2.709, 4.539, 5.947], [9.254, 6.083, 9.952], [3.966, 7.862, 10.453], [3.137, 3.019, 6.244], [5.168, 0.045, 7.789], [8.206, 8.943, 8.115], [1.249, 9.98, 9.549], [0.126, 0.5, 5.874], [1.202, 4.577, 5.355], [2.591, 0.856, 7.66], [4.008, 0.666, 10.114], [9.595, 8.329, 7.537], [6.825, 8.054, 5.798], [2.824, 8.712, 11.214], [2.78, 1.459, 6.16], [5.39, 8.596, 10.264], [8.992, 4.563, 5.553], [7.269, 8.056, 13.166], [10.44, 6.802, 5.563], [4.369, 0.705, 12.976], [10.389, 5.257, 6.036], [1.575, 9.798, 11.16], [3.793, 6.082, 8.172], [0.424, 9.252, 12.092], [9.367, 3.526, 9.462], [6.763, 9.391, 10.562], [3.939, 5.173, 5.059], [8.042, 10.459, 7.55], [7.034, 8.044, 7.427], [0.086, 0.824, 7.486], [4.993, 6.322, 7.129], [9.786, 8.22, 5.921], [7.77, 4.099, 6.543], [8.024, 8.815, 9.699], [9.235, 4.966, 8.762], [5.323, 0.947, 9.184], [6.305, 4.276, 5.885], [5.329, 0.082, 6.166], [8.581, 2.959, 12.148], [7.97, 1.132, 6.438], [10.423, 5.112, 7.67], [2.113, 0.743, 11.747], [4.604, 4.958, 18.757], [1.848, -0.155, 19.904], [5.729, 6.802, 24.204], [9.867, 6.777, 20.557], [7.088, 3.212, 20.201], [9.881, 5.092, 18.554], [4.652, -0.25, 20.658], [1.642, -0.14, 16.925], [8.491, 1.551, 22.442], [1.771, 8.548, 23.831], [4.358, -0.201, 22.731], [4.59, 3.216, 20.579], [9.605, 3.301, 22.731], [6.028, 5.04, 20.125], [5.77, 5.045, 22.248], [5.961, 2.565, 15.248], [7.123, 6.832, 20.346], [4.63, 6.833, 20.523], [8.171, 6.797, 24.257], [2.919, -0.202, 24.255], [3.242, 5.049, 22.443], [3.336, 6.35, 13.813], [0.478, 6.8, 24.203], [9.831, 3.371, 20.518], [5.729, 3.298, 24.206], [0.521, 8.547, 22.246], [2.919, 3.298, 24.259], [1.771, 5.048, 23.831], [8.17, -0.202, 24.255], [7.023, 8.547, 23.832], [9.322, 7.068, 16.892], [1.771, 1.546, 23.831], [1.905, 6.801, 20.34], [0.519, 5.049, 22.244], [9.87, -0.188, 20.607], [0.82, 8.526, 20.179], [4.486, 8.617, 18.624], [3.242, 1.55, 22.442], [8.493, 8.548, 22.442], [8.491, 5.05, 22.441], [8.578, 6.834, 18.926], [4.403, -0.085, 16.488], [6.861, 1.478, 18.199], [9.461, -0.206, 16.789], [8.17, 3.3, 24.258], [5.769, 1.54, 22.249], [3.415, 6.707, 18.714], [0.519, 1.54, 22.247], [3.253, 3.347, 18.902], [7.136, -0.162, 20.301], [7.022, 1.547, 23.833], [5.892, 8.578, 20.137], [3.122, 10.1, 18.286], [0.788, 5.081, 20.101], [0.67, 1.607, 20.131], [8.591, 3.395, 18.853], [4.356, 3.3, 22.735], [5.81, 1.467, 20.151], [2.919, 6.798, 24.256], [5.77, 8.546, 22.248], [0.495, 5.382, 15.114], [9.608, -0.201, 22.73], [7.022, 5.048, 23.833], [3.242, 8.548, 22.441], [0.479, 3.3, 24.2], [4.357, 6.8, 22.732], [5.729, -0.2, 24.204], [0.478, -0.201, 24.203], [9.569, 1.512, 18.797], [8.543, 10.236, 18.901], [7.413, 5.115, 18.473], [9.608, 6.799, 22.729], [1.533, 2.122, 18.281], [4.223, 1.377, 18.767], [9.346, 3.185, 16.84], [0.941, 6.934, 13.176], [0.762, 8.654, 14.896], [5.798, 7.353, 13.417], [7.15, 9.327, 12.113], [2.898, 3.301, 9.179], [1.87, 3.322, 20.454], [7.274, 8.541, 18.428], [0.659, 1.437, 14.925], [2.844, 4.97, 15.746], [3.804, 3.043, 16.9], [0.197, 1.513, 16.773], [9.45, 5.158, 16.189], [7.048, 2.908, 11.594], [0.283, 8.672, 16.763], [5.252, 1.682, 16.865], [2.614, -0.003, 14.552], [2.095, 5.04, 18.428], [7.746, 5.097, 15.086], [5.56, 3.982, 10.702], [5.828, 8.164, 16.317], [4.237, 6.564, 11.385], [9.486, -0.071, 13.819], [7.803, 8.634, 14.532], [9.833, 8.622, 18.808], [1.86, 8.234, 18.246], [6.811, 3.761, 14.072], [3.936, 2.867, 11.391]]}, "run_times": ["melt and quench of 2 cells with the learned potential PET-MAD, 64 runs (174 atoms): 2,868 to 5,263 s each on 4 vCPUs (AMD EPYC, Intel Xeon).", "r²SCAN relaxation, 127 runs (174 atoms): 126 to 1,047 s each on 16 vCPUs (AMD EPYC, Intel Xeon).", "HSE06 single point, 4 runs (174 atoms): 421 to 773 s each on 16 vCPUs (AMD EPYC)."]}